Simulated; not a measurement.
{"formula": "Na2Mg(SO3)2·2H2O", "space_group": "P-1", "property": "Seebeck coefficient against doping and temperature", "of": {"carriers": "electrons"}, "method": {"name": "Boltzmann equation at a constant relaxation time, on HSE06's bands with spin–orbit coupling, as our own script fitted them to its levels and r²SCAN's", "program": "The DFT code and BoltzTraP2 26.3.1", "known_error": "In our only tests with gaps over 1 eV in r²SCAN, on three oxides and TiCoSb, whose gaps reach 2.2 eV, it fell short of all 14 measured coefficients, typically by a third."}, "notes": ["BoltzTraP2 interpolated the bands from 195 k-points that symmetry leaves distinct, and misses further points near the edges by about 1 meV.", "Each mass is that of one parabolic band with as many electrons and the same conductivity or Seebeck coefficient.", "The values without an axis are for grains of all orientations side by side. In so low a symmetry the axes are the conductivity's principal ones, which are found anew at each doping and temperature.", "While one sign of carrier conducts, the coefficient depends on how the relaxation time changes with energy, and not on its length. The second set of values has scattering in proportion to the density of states, which in doped crystals missed measurements by more, nearly always falling short, and sometimes had the wrong sign.", "The highest power factor is sought among the dopings of 10¹⁷ to 10²¹ per cm³ that give the coefficient the carriers' own sign, and leave the Fermi level within 0.5 eV of the gap.", "Doping only moves the Fermi level in the static crystal's bands, which is crude at 10²¹ per cm³. Phonon drag and polarons are left out, and whether the crystal can be so doped or so heated isn't calculated.", "The remaining notes are on the crystal's structure and ground state.", "The gap in r²SCAN+rVV10 is typically 20 to 30% too narrow, by our tests."], "values": {"net_doping_per_cm3": [1e+18, 1e+19, 1e+20, 1e+21], "seebeck_coefficient_microvolt_per_K": {"300 K": [-523, -327, -150, -49], "600 K": [-627, -429, -239, -94], "900 K": [-691, -493, -299, -128]}, "seebeck_coefficient_with_scattering_by_density_of_states_microvolt_per_K": {"300 K": [-460, -266, -96, 8], "600 K": [-553, -356, -166, -14], "900 K": [-613, -415, -220, -50]}, "seebeck_coefficient_by_axis_microvolt_per_K": {"best conducting": {"300 K": [-524, -328, -150, -49], "600 K": [-622, -425, -234, -96], "900 K": [-686, -488, -295, -130]}, "second": {"300 K": [-526, -330, -154, -45], "600 K": [-633, -435, -245, -82], "900 K": [-690, -492, -296, -111]}, "third": {"300 K": [-509, -313, -136, -61], "600 K": [-622, -425, -239, -126], "900 K": [-712, -514, -323, -172]}}, "conductivity_over_relaxation_time_1e18_per_ohm_m_s": {"300 K": [0.024, 0.24, 2.2, 15], "600 K": [0.019, 0.19, 1.8, 13], "900 K": [0.015, 0.15, 1.4, 11]}, "conductivity_over_relaxation_time_by_axis_1e18_per_ohm_m_s": {"best conducting": {"300 K": [0.033, 0.33, 3.2, 21], "600 K": [0.027, 0.27, 2.6, 18], "900 K": [0.02, 0.2, 1.9, 15]}, "second": {"300 K": [0.028, 0.28, 2.7, 19], "600 K": [0.024, 0.24, 2.3, 16], "900 K": [0.019, 0.19, 1.8, 13]}, "third": {"300 K": [0.0094, 0.093, 0.82, 4.7], "600 K": [0.007, 0.069, 0.65, 4.6], "900 K": [0.0055, 0.055, 0.53, 4.4]}}, "fermi_level_above_the_conduction_band_bottom_eV": {"300 K": [-0.09, -0.03, 0.05, 0.21], "600 K": [-0.25, -0.13, 0.0, 0.19], "900 K": [-0.44, -0.26, -0.08, 0.15]}, "conductivity_mass_in_electron_masses": {"300 K": [1.2, 1.2, 1.3, 1.9], "600 K": [1.4, 1.5, 1.5, 2.2], "900 K": [1.9, 1.9, 2.0, 2.6]}, "seebeck_mass_in_electron_masses": {"300 K": [1.3, 1.3, 1.3, 1.6], "600 K": [1.4, 1.4, 1.4, 1.7], "900 K": [1.5, 1.5, 1.6, 1.6]}, "highest_power_factor_over_relaxation_time_1e10_W_per_m_K2_s": {"300 K": 5.0, "600 K": 13, "900 K": 19}, "doping_at_that_power_factor_per_cm3": {"300 K": 1e+20, "600 K": 4e+20, "900 K": 5e+20}, "seebeck_coefficient_at_that_power_factor_microvolt_per_K": {"300 K": -130, "600 K": -145, "900 K": -169}, "gap_of_these_bands_eV": 6.64}, "structure": {"cell": {"a": 5.164, "b": 5.786, "c": 7.448, "alpha": 103.07, "beta": 109.42, "gamma": 106.35}, "sites": [["Na", "2i", 0.1571, 0.4933, 0.8228], ["Mg", "1a", 0, 0, 0], ["H", "2i", 0.2295, 0.2624, 0.3961], ["H", "2i", 0.3562, 0.4585, 0.2999], ["S", "2i", 0.424, 0.0962, 0.7572], ["O", "2i", 0.1792, 0.307, 0.2719], ["O", "2i", 0.2333, 0.7986, 0.14], ["O", "2i", 0.3434, 0.185, 0.9359], ["O", "2i", 0.3553, 0.2723, 0.6376]], "relaxed_in": "r²SCAN+rVV10", "starting_structure": "a calculated one from the Materials Project"}, "ground_state": {"method": "r²SCAN+rVV10", "program": "dft", "energy_above_hull_meV_per_atom": 55, "magnetic_order": "none"}, "notes_on_the_results": {"notes": ["The bands are r²SCAN's, corrected by a fit to HSE06's own levels at 50 k-points. Near the edges the fit misses a point that is left out of it by about 1 meV, on average.", "The bands have a gap of 6.64 eV, against a gap of 5.65 eV in r²SCAN with spin–orbit coupling.", "Within 0.3 eV of their bottom, the conduction bands have minima at the zone-boundary point k = (0, 0.5, 0) (one valley). Here k is in the reciprocal axes of the conventional cell. Valleys with a barrier of under 15 meV between them count as one."]}, "run_times": {"this_property": ["r²SCAN single point (17 atoms, 60 k-points): 11 s on 4 vCPUs (AMD EPYC).", "r²SCAN single point (17 atoms, 210 k-points): 13 s on 16 vCPUs (AMD EPYC).", "r²SCAN single point with band energies, 2 runs (17 atoms, 60 k-points): 6 s (bands at 53 k-points) and 12 s (bands at 191 k-points) on 16 vCPUs (AMD EPYC).", "r²SCAN+SOC single point with band energies, 5 runs (17 atoms, 60 k-points): from 7 s (bands at 8 k-points) to 62 s (bands at 84 k-points) on 16 vCPUs, summing to 2.6 min.", "Gaussian-process model of a hybrid's correction to the bands, 3 runs: 1 s each on 4 vCPUs (Intel Xeon), summing to 3 s.", "HSE06+SOC single point with band energies, 2 runs (17 atoms, 24 k-points, light settings): 1.8 min (bands at 16 k-points) and 2.5 min (bands at 20 k-points) on 16 vCPUs (Intel Xeon).", "BoltzTraP2, band interpolation and Boltzmann transport (17 atoms, 7 bands, 195 irreducible k-points): 4 s on 4 vCPUs (Intel Xeon).", "BoltzTraP2, band interpolation and search for valleys (17 atoms, 7 bands, 195 irreducible k-points): 2 s on 4 vCPUs (Intel Xeon).", "Together these used 2.0 vCPU-hours."]}}